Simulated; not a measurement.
{"formula": "MgNiIr", "space_group": "Imma", "property": "surface energy and work function", "of": {"face": "(0 0 1)", "terminations": ["2 Ni, with Mg at 0.88 Å beneath it as cut", "Mg, with 2 Ir at 0.89 Å beneath it as cut"]}, "method": {"name": "r²SCAN on a slab", "program": "dft", "known_error": "In our r²SCAN tests on four faces of Fe and Ni, work functions were 0.25 to 1.0 eV too low, and Fe's mean surface energy matched measurement; other magnets' are untested."}, "notes": ["The slab was started in the crystal's magnetic order, and no other was tried at the face.", "The surface stress is rough: in our test on one face of a metal, it went from 0.8 to 1.9 N/m with the mesh and the thickness.", "The cut breaks 24.5 Mg–Ni (2.92 to 2.96 Å), 16.3 Mg–Ir (2.94 Å), 16.3 Ni–Ir (2.49 Å) and 8.2 Mg–Mg (2.97 Å) bonds per nm², for the two new faces together.", "The slab's two sides differ, so its energy and stress are their means, and any pair of numbers is in the order of the terminations.", "The slab is bare and stoichiometric. A learned potential (PET-OMat) chose its cut and starting positions, from which r²SCAN relaxed it, with its middle held. A reconstruction may have been missed, and no other thickness was tried.", "The values leave out spin–orbit coupling."], "caution": "The crystal's structure or ground state is in some doubt; see the notes after the results.", "structure": {"cell": {"a": 4.794, "b": 5.112, "c": 7.076}, "sites": [["Mg", "4e", 0, 0.25, 0.6261], ["Ni", "4c", 0.25, 0.25, 0.25], ["Ir", "4a", 0, 0, 0]], "relaxed_in": "r²SCAN", "starting_structure": "a calculated one from the Alexandria database", "slab": {"atoms": 18, "thickness_A": 10.6, "surface_cell": {"a": 4.79, "b": 5.11, "gamma": 90.0}}}, "values": {"mean_surface_energy_J_per_m2": 1.82, "work_function_eV": [4.32, 4.03], "mean_tensile_surface_stress_averaged_over_directions_N_per_m": 2.2, "outer_atoms_move_out_from_slab_middle_A": [{"Ni": -0.13}, {"Mg": -0.17}]}, "ground_state": {"method": "r²SCAN", "program": "dft", "energy_above_hull_meV_per_atom": 15, "magnetic_order": "ferromagnetic", "kind_of_order_is_decided_in_this_method": false}, "notes_on_the_results": {"notes": ["Another cut of this face gives 1.8 J/m².", "The remaining notes are on the crystal's structure and ground state.", "The magnetic order is undecided, since the lowest states are too close to rank with confidence. DFT often gives a metal weak moments that the real one lacks, so this one's may not be real."]}, "run_times": {"this_property": ["The learned potential PET-OMat, first guess at the structure, which DFT may not use (6 atoms): 10 s on 4 vCPUs (AMD EPYC).", "The learned potential PET-OMat, screening and relaxations of candidate slabs, 3 runs (at most 96 atoms): from 40 s (1 face) to 4.4 min (12 faces) on 16 vCPUs (AMD EPYC), summing to 5.8 min.", "r²SCAN relaxation in a fixed cell, 6 runs (spin-polarised, cell with vacuum): from 52 s (18 atoms, 64 k-points, 4 steps) to 16 min (36 atoms, 40 k-points, 5 steps) on 16 vCPUs, summing to 27 min.", "r²SCAN single point, 14 runs (spin-polarised): from 55 s (6 atoms, 2,508 k-points) to 6.0 min (36 atoms, 84 k-points, cell with vacuum) on 16 vCPUs, summing to 28 min.", "r²SCAN single point, 4 runs (spin-polarised): from 86 s (6 atoms, 2,057 k-points) to 6.3 min (12 atoms, 1,309 k-points) on 4 vCPUs, summing to 14 min.", "Together these used 17 vCPU-hours.", "These runs were for 6 cuts of its faces together."]}}